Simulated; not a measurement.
{"formula": "TlFeBr4", "space_group": "Pnna", "property": "band gap", "method": {"name": "HSE06, without phonons or spin–orbit coupling, but for the values that name the coupling", "program": "dft", "known_error": "In our tests on 44 magnetic insulators of 3d metals, HSE06 missed the measured gap, mostly an edge of absorption, by 0.7 eV on average, and was usually too wide."}, "notes": ["Excitations within a partly filled d shell can absorb light far below this gap.", "That is with the moments along c, and is only an estimate, since a magnet's band edges may be other states in the two methods.", "Coordinates of k are in the reciprocal axes of the conventional cell.", "The remaining notes are on the crystal's structure and ground state.", "r²SCAN+U+rVV10 can choose the wrong magnetic order, or give one to a crystal that really has none."], "values": {"band_gap_eV": 2.65, "gap_type": "direct", "valence_top_at": "zone-boundary point k = (0, 0.5, 0)", "conduction_bottom_at": "zone-boundary point k = (0, 0.5, 0)", "least_direct_gap_eV": 2.65, "band_gap_with_spin_orbit_eV": 2.61, "sizes_of_the_largest_moments_within_atomic_spheres_μB": {"Fe": 3.92, "Br": 0.13}}, "structure": {"cell": {"a": 7.732, "b": 10.047, "c": 10.108}, "sites": [["Tl", "4d", 0.1695, 0.25, 0.25], ["Fe", "4c", 0.25, 0, 0.6819], ["Br", "8e", 0.0097, 0.0485, 0.8176], ["Br", "8e", 0.1644, 0.6819, 0.9497]], "relaxed_in": "r²SCAN+U+rVV10 (U = 2.5 eV on Fe)", "starting_structure": "a measured one from the Crystallography Open Database"}, "ground_state": {"method": "r²SCAN+U+rVV10", "program": "dft", "energy_above_hull_meV_per_atom": 6, "band_gap_eV": 2.0, "band_gap_with_spin_orbit_eV": 1.96, "magnetic_order": "antiferromagnetic"}, "notes_on_the_results": {"notes": ["The conduction bands are as low at the zone-boundary point k = (0, 0, 0.5), to within 0.01 eV.", "The gap with spin–orbit coupling is HSE06's, less the 0.04 eV that the coupling takes from the gap in r²SCAN+U+rVV10 on this structure."]}, "run_times": {"this_property": ["HSE06 single point with band energies (24 atoms, 12 k-points, bands at 7 k-points, spin-polarised): 92 s on 32 vCPUs (AMD EPYC)."]}}